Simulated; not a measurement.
{"title": "A matched pair for the selective deposition of Ru: Ru(C₆H₆)(chd), with no inhibitor, on Ru(0001) and on Al₂O₃", "precursor": "Ru(C₆H₆)(chd) [(benzene)(1,3-cyclohexadiene)ruthenium]", "co-reactant": "H₂ [hydrogen]", "series": ["Selective deposition: each precursor, with no inhibitor, on two surfaces. The first is bare Ru(0001), and the second is amorphous Al₂O₃ with 7.2 OH per nm²", "Selective deposition: Ru(C₆H₆)(chd) [(benzene)(1,3-cyclohexadiene)ruthenium], with no inhibitor, on two surfaces. The first is bare Ru(0001), and the second is each member in turn"], "method": "Plane-wave PAW DFT, on periodic slabs. Learned potentials quenched any glass and proposed the poses and paths, and r²SCAN+rVV10 refined the lowest, so it gives the structures, bond lengths and charges. The other functionals' energies are single points on those structures, with hybrids only where the slab has a gap. A lower pose or path may exist, and only a few sorts of first reaction were searched.", "known_errors": "Such calculations failed our test of whether they predict a measured selectivity. A kinetic rule, which we fixed beforehand, turned their energies into a call of growth on one surface, on the other, or with no selectivity. It was right for 22 of 50 published cases (44%), where always saying “no selectivity” is right for 25. Of the 25 selective cases it got 6 and had 3 backwards, and it called 9 of the other 25 selective. Where all the functionals agreed it was right for 19 of 38. On 24 further cases it got 11, as does that same guess. This tests the slabs, the energies and that rule together, and says nothing of any one energy's accuracy. The simpler comparisons of rates that are given here weren't tested themselves, and neither they nor the methods' agreement should be read as a forecast of whether or where a film grows. Each surface is one small, ideal patch, which is taken to stay as it is. A rate is that of the most reactive site that was found, however scarce, so a face with few such sites can seem as reactive as one with many. Steps, grain boundaries, dirt, later reactions, the precursor's decomposition in the gas and the growth of nuclei are left out, so a ratio of first steps' rates isn't a film's selectivity. This method's transition states missed our check against measurements: r²SCAN+rVV10 put 18 of 19, mostly of small molecules on silicon and metals, lower against the gas than experiments do, and was off by 0.38 eV on average (76% of their mean size, or 3.7 decades in a rate at 250 °C), and rev-vdW-DF2 by 0.30 eV (59%). A second check judged r²SCAN+rVV10's mean errors by pass marks that we fixed beforehand. Its measurements are mostly of small molecules, and its desorptions mostly of weakly bound ones, near 200 K. The 55 free-energy barriers to desorption from metals were 22% off, mostly too high, which passes, but is no better than guessing one value for all (rev-vdW-DF2 was 30% off, mostly too low, and misses). Without Au and Ag r²SCAN+rVV10's error is 32%, which would miss. The 31 on bare oxides and graphite were 18% off, which passes (rev-vdW-DF2 was 29% off, and misses). The 20 prefactors of desorption were 1.5 decades off, mostly too high, which only just passes, but is no better than guessing one value for all. The 16 free-energy barriers to a first reaction on metals were 26% off, mostly too low, which misses (rev-vdW-DF2 was 26% off, mostly too low, and misses). The 14 free-energy barriers to a layer's decomposition on metals were 51% off, mostly too high, which misses, and is no better than guessing one value for all (rev-vdW-DF2 was 50% off, and misses). The worst was four times too high, in a perfect layer that left its fragments no free site, and 3 more layers gave no value. The 10 chances that a precursor reacts at a collision were 4.2 decades off, too high in 8, which misses, and is no better than guessing one value for all (rev-vdW-DF2 was 4.0 decades off, too high in 8, and misses). About half of those references are our estimates from the dose that saturates a face, whereas the calculation is for its best site. The 12 chances that H₂ or CH₄ reacts at a collision with a metal were 1.6 decades off, too high in 12, which passes (rev-vdW-DF2 was 1.0 decades off, too high in 10, and passes). The 43 full layers' densities were 27% off, which misses. On metals the outcome was right for 42 of 43 molecules that react on heating, and 18 of 27 that leave whole, which misses. Another 5 of its slowest cases hadn't ended. No rate was checked for a precursor of Mo, Ru or Hf, on a native oxide, or for any precursor on a layer. The Al₂O₃ slab isn't in its lowest form. The values here count from the slab as it was prepared, unless they say otherwise.", "definitions": "Energies are electronic ones, in eV, with no zero-point term. A binding energy, a top and a reaction energy count from the surface and the molecule apart, and are negative where they lie lower. A reaction's top is its highest saddle, or what stands in for one, and its products may lie higher still. Its barrier is that top above the whole molecule's bound state, as it's given. No barrier was searched between that state and the gas or a path's start, so the desorption barrier is taken as the binding's size. A reaction's values are those of the site where its path was followed, and its product may lie lower at another. A table of the fastest reaction's rates takes each method's own fastest at each temperature. A star marks what is bound to the surface, and ·H a molecule or ligand that has taken up a hydrogen.", "rates": {"about": "Rates are by transition-state theory, from each named method's energies on r²SCAN+rVV10's structures, with a value for each temperature. The spread is the range of the methods' logarithms. rev-vdW-DF2 and optB88-vdW are close kin, so their agreement shows little. Gases are ideal, with their translation, rigid rotation, symmetry number and spin. Calculated vibrations are r²SCAN+rVV10's harmonic ones, of the whole molecule and of the surface's light atoms that it engages. A small imaginary one counts as real, and any under 50 cm⁻¹ is raised to that. Estimated vibrations come from a rule of ours, which turns a gas's rigid motions into soft vibrations and is fitted to calculated ones, so their prefactors are only typical ones. On 919 calculated states, most of them outside that fit, it misses the free energy's thermal part by 12% on average (about 13-fold in a rate at 280 °C), and by far more with bulky ligands, so it's shifted to match a like calculated state where there is one. Every site is taken to cover 0.2 nm², to match the calculated one, to ignore its neighbours and to trap each molecule that strikes it while it's empty. Desorption follows from that by detailed balance. “At once” marks a constant over kT/h, about 10¹³ s⁻¹, where this theory fails and no spread is given. A reaction's rate is how fast an unreacted site is converted for good, if that were its only reaction. A product can fall back until its by-product leaves, or until a further step uses it up, which is assumed to take a second. Only the time that a site spends unreacted is counted, so a rate can exceed that step's. An H atom that splits off an arriving molecule on a metal is assumed not to return. The rate includes the wait for a molecule, so it can't exceed the collisions, and methods that all reach that limit may still differ on the barrier. Tunnelling, other conformers and a weakly bound molecule's free gliding are left out, so the spread isn't the whole error. These are single steps on an ideal face, and not rates of growth.", "celsius": [150, 250, 350], "pressures_Pa": {"precursor": 10, "co-reactant": 100}}, "surfaces": {"Ru(0001)": {"is": "bare Ru(0001)", "work_function_eV": {"r²SCAN+rVV10": 5.15}}, "Al₂O₃": {"is": "amorphous Al₂O₃ with 7.2 OH per nm²", "note": "This is one patch of 1.1 nm² of one glass, whose sites differ from each other and from other patches'.", "slab's_band_edges_from_the_vacuum_eV": {"r²SCAN+rVV10": {"highest_filled": -6.72, "lowest_empty": -2.14}, "HSE06-D3(BJ)": {"highest_filled": -7.6, "lowest_empty": -1.92}}}}, "precursor_on_the_clean_surfaces": {"Ru(0001)": {"cell": "1.01 nm², 64 atoms before the gas, 3×3 k-points and 510 eV", "doubts": ["Some of these results are doubtful; see the notes after them."], "whole_molecule": {"held_by": "3 bonds between its Ru and the face's Ru and 8 bonds between its C and the face's Ru", "shortest_distances_Å": {"its Ru to the face's Ru": 2.24, "its C to the face's Ru": 2.18}, "its_most_stretched_bond": "Ru–C, by 113%", "bader_charge_of_the_bound_molecule_e": -0.78, "binding_energy_eV": {"r²SCAN+rVV10": -4.02, "rev-vdW-DF2": -3.43, "optB88-vdW": -3.23, "spread": "0.79 eV (20%)"}, "vibrations": "calculated", "desorption": {"log10_prefactor_per_second_at_250_C": 19.8, "log10_rate_constant_per_second": {"r²SCAN+rVV10": [-29.0, -19.7, -13.3], "rev-vdW-DF2": [-21.9, -13.9, -8.5], "optB88-vdW": [-19.6, -12.0, -6.9], "spread": [9.4, 7.7, 6.4]}}}, "fastest_reaction_by_r²SCAN+rVV10_at_250_C": {"equation": "Ru(C₆H₆)(chd) → C₁₂H₁₃Ru* + H*, by C–H scission", "doubts": ["Its top is the highest structure on the lowest way through all that DFT's search calculated, and may be no true saddle.", "Some of these results are doubtful; see the notes after them."], "sort": "scission of one of its C–H bonds", "lengths_at_its_top_Å": {"C–H, parting": 1.62}, "bader_charge_of_the_gas's_atoms_at_its_end_e": -1.18, "barrier_eV": {"r²SCAN+rVV10": 0.5, "rev-vdW-DF2": 0.48, "optB88-vdW": 0.54, "spread": "0.06 eV (12%)"}, "reaction_energy_eV": {"r²SCAN+rVV10": -4.11, "rev-vdW-DF2": -3.49, "optB88-vdW": -3.22, "spread": "0.89 eV (22%)"}, "vibrations": "calculated", "log10_prefactor_per_second_at_250_C": 13.5, "notes_on_the_results": {"doubts": ["An approximate top stands in for its transition state, so its rate is rough. By r²SCAN+rVV10 at 250 °C its H could return within a second, so its rate holds only if that H is carried off.", "On its path the molecule comes near its periodic image, so the values include that contact."]}}, "log10_rate_of_the_fastest_reaction_per_site_per_second": {"r²SCAN+rVV10": [4.2, 4.2, 4.1], "rev-vdW-DF2": [4.2, 4.2, 4.1], "optB88-vdW": [4.2, 4.2, 4.1], "spread": [0.0, 0.0, 0.0]}, "other_reactions": [{"equation": "Ru(C₆H₆)(chd) → Ru(chd)* + C₆H₆*", "doubts": ["Some of these results are doubtful; see the notes after them."], "r²SCAN+rVV10": {"reaction_energy_eV": -4.12}, "notes_on_the_results": {"doubts": ["At 250 °C its product mostly falls back.", "One of its bonds parts where no saddle was located, so its saddle is that of another stage.", "On its path the molecule comes near its periodic image, so the values include that contact."]}}], "notes_on_the_results": {"doubts": ["The bound molecule comes within 2.1 Å of its periodic image, so its energy includes that contact.", "The bound molecule has a bond far longer than in the gas (Ru–C, by 113%), so it's only loosely called whole. Its binding, and the barriers that count from it, are those of a molecule that has already opened or partly come apart."]}}, "Al₂O₃": {"cell": "1.11 nm², 111 atoms before the gas, 1×1 k-points and 540 eV", "doubts": ["Some of these results are doubtful; see the notes after them."], "whole_molecule": {"held_by": "no bond or hydrogen bond, going by distances", "shortest_distances_Å": {"its Ru to the face's H": 2.74}, "bader_charge_of_the_bound_molecule_e": 0.03, "binding_energy_eV": {"r²SCAN+rVV10": -0.98, "rev-vdW-DF2": -0.81, "optB88-vdW": -1.11, "HSE06-D3(BJ)": -1.1, "ωB97M-V": -1.08, "spread": "0.30 eV (31%)"}, "vibrations": "calculated", "desorption": {"log10_prefactor_per_second_at_250_C": 17.5, "log10_rate_constant_per_second": {"r²SCAN+rVV10": [7.3, 9.3, 10.6], "rev-vdW-DF2": [9.3, 10.9, 11.9], "optB88-vdW": [5.7, 8.0, 9.5], "HSE06-D3(BJ)": [5.8, 8.1, 9.6], "ωB97M-V": [6.1, 8.3, 9.8], "spread": [3.6, 2.9, 2.4]}}}, "fastest_reaction_by_r²SCAN+rVV10_at_250_C": {"equation": "O–H* + Ru(C₆H₆)(chd) → O–Ru(C₆H₆)(chd·H)*", "doubts": ["Some of these results are doubtful; see the notes after them."], "sort": "addition of the face's O–H to its chd ligand and its Ru", "lengths_at_its_top_Å": {"O–H, parting": 2.16, "H–C, forming": 1.12, "Ru–O, forming": 2.9}, "bader_charge_of_the_gas's_atoms_at_its_end_e": 0.74, "barrier_eV": {"r²SCAN+rVV10": 0.83, "rev-vdW-DF2": 0.9, "optB88-vdW": 0.83, "HSE06-D3(BJ)": 1.0, "ωB97M-V": 0.86, "spread": "0.17 eV (20%)"}, "reaction_energy_eV": {"r²SCAN+rVV10": -1.16, "rev-vdW-DF2": -0.95, "optB88-vdW": -1.34, "HSE06-D3(BJ)": -1.1, "ωB97M-V": -1.22, "spread": "0.39 eV (34%)"}, "vibrations": "calculated", "log10_prefactor_per_second_at_250_C": 11.2, "notes_on_the_results": {"doubts": ["By r²SCAN+rVV10 at 250 °C its product mostly falls back, so its rate rests on the assumed further step, and would be higher if that is quicker.", "Its reaction energy is that of a lower form of the product, to which no way was calculated."]}}, "log10_rate_of_the_fastest_reaction_per_site_per_second": {"r²SCAN+rVV10": [-3.1, -5.5, -7.1], "rev-vdW-DF2": [-5.6, -7.4, -8.7], "optB88-vdW": [-1.1, -3.8, -5.6], "HSE06-D3(BJ)": [-3.9, -6.1, -7.6], "ωB97M-V": [-2.4, -4.9, -6.6], "spread": [4.5, 3.6, 3.1]}, "other_reactions": [{"equation": "O–H* + Ru(C₆H₆)(chd) → O–Ru(chd)(C₆H₆·H)*", "doubts": ["Some of these results are doubtful; see the notes after them."], "r²SCAN+rVV10": {"reaction_energy_eV": -0.63}, "notes_on_the_results": {"doubts": ["Another proposed path, which might be lower, came to nothing in DFT.", "A path with a saddle 0.32 eV lower was passed over, for its poorer product or its other stages.", "Its reaction energy is that of a lower form of the product, to which no way was calculated."]}}, {"equation": "Ru(C₆H₆)(chd) → Ru(C₆H₆)* + chd, with further changes of bonds", "doubts": ["Some of these results are doubtful; see the notes after them."], "r²SCAN+rVV10": {"reaction_energy_with_the_by_product_in_the_gas_eV": 0.15}, "notes_on_the_results": {"doubts": ["Bonds other than its own changed too, and the energies include that.", "On its path the molecule comes near its periodic image, so the values include that contact."]}}], "notes_on_the_results": {"doubts": ["One of the face's protons moved to, or well towards, another atom under the bound molecule. The binding includes that, and no barrier to it was searched for."]}}}, "co_reactant_on_the_clean_surface": {"Ru(0001)": {"cell": "1.01 nm², 64 atoms before the gas, 3×3 k-points and 510 eV", "doubts": ["Some of these results are doubtful; see the notes after them."], "whole_molecule": {"held_by": "2 bonds between its H and the face's Ru", "shortest_distances_Å": {"its H to the face's Ru": 1.7}, "its_most_stretched_bond": "H–H, by 28%", "bader_charge_of_the_bound_molecule_e": -0.07, "binding_energy_eV": {"r²SCAN+rVV10": -0.68, "rev-vdW-DF2": -0.51, "optB88-vdW": -0.43, "spread": "0.25 eV (37%)"}, "vibrations": "calculated", "desorption": {"log10_prefactor_per_second_at_250_C": 14.7, "log10_rate_constant_per_second": {"r²SCAN+rVV10": [7.1, 8.5, 9.5], "rev-vdW-DF2": [9.1, 10.2, 10.9], "optB88-vdW": [10.1, 11.0, 11.6], "spread": [3.0, 2.5, 2.1]}}}, "fastest_reaction_by_r²SCAN+rVV10_at_250_C": {"equation": "H₂ → H* + H*", "doubts": ["Some of these results are doubtful; see the notes after them."], "sort": "scission of its H–H bond", "lengths_at_its_top_Å": {"H–H, parting": 1.17}, "bader_charge_of_the_gas's_atoms_at_its_end_e": -0.56, "barrier_eV": {"r²SCAN+rVV10": 0.02, "rev-vdW-DF2": 0.03, "optB88-vdW": 0.04, "spread": "0.02 eV"}, "top_eV": {"r²SCAN+rVV10": -0.66, "rev-vdW-DF2": -0.48, "optB88-vdW": -0.38, "spread": "0.28 eV (42%)"}, "reaction_energy_eV": {"r²SCAN+rVV10": -1.38, "rev-vdW-DF2": -1.17, "optB88-vdW": -1.04, "spread": "0.34 eV (25%)"}, "vibrations": "calculated", "notes_on_the_results": {"doubts": ["By r²SCAN+rVV10 at 250 °C its H could return within a second, so its rate holds only if that H is carried off."]}}, "log10_rate_of_the_fastest_reaction_per_site_per_second": {"r²SCAN+rVV10": [6.3, 6.2, 6.2], "rev-vdW-DF2": [6.3, 6.2, 6.2], "optB88-vdW": [6.3, 6.2, 6.2], "spread": [0.0, 0.0, 0.0]}, "notes_on_the_results": {"doubts": ["The bound molecule has a bond far longer than in the gas (H–H, by 28%), so it's only loosely called whole."]}}}, "co_reactant_on_what_the_precursor_leaves_at_250_C": {"Al₂O₃": {"the_fragment": "It's the product of O–H* + Ru(C₆H₆)(chd) → O–Ru(C₆H₆)(chd·H)*. The fragment is taken as given. By r²SCAN+rVV10 at 250 °C and 10 Pa it forms at 10^-1.9 s⁻¹ for each site, and falls back at 10^3.6 s⁻¹. ·H₂ marks a ligand that has taken up two hydrogens. An atom that is called the face's may be the fragment's.", "cell": "1.11 nm², 138 atoms before the gas, 1×1 k-points and 540 eV", "whole_molecule": {"held_by": "no bond or hydrogen bond, going by distances", "shortest_distances_Å": {"its H to the face's O": 2.74}, "bader_charge_of_the_bound_molecule_e": -0.01, "binding_energy_eV": {"r²SCAN+rVV10": -0.12, "rev-vdW-DF2": -0.11, "optB88-vdW": -0.15, "HSE06-D3(BJ)": -0.14, "ωB97M-V": -0.13, "spread": "0.04 eV (33%)"}, "vibrations": "calculated", "desorption": {"log10_prefactor_per_second_at_250_C": 13.1, "log10_rate_constant_per_second": {"r²SCAN+rVV10": [12.7, 12.8, 12.9], "rev-vdW-DF2": [12.9, 12.9, 12.9], "optB88-vdW": [12.4, 12.6, 12.7], "HSE06-D3(BJ)": [12.5, 12.7, 12.7], "ωB97M-V": [12.6, 12.7, 12.8], "spread": [0.5, 0.3, 0.2]}}}, "fastest_reaction_by_r²SCAN+rVV10_at_250_C": {"equation": "Ru(C₆H₆)(chd·H)* + H₂ → Ru(chd·H)(H₂)* + C₆H₆, with the co-reactant's H–H bond parted", "doubts": ["Some of these results are doubtful; see the notes after them."], "sort": "displacement of the fragment's C₆H₆", "lengths_at_its_top_Å": {"Ru–C, parting": 2.95, "Ru–H, forming": 2.32}, "barrier_eV": {"r²SCAN+rVV10": 0.96, "rev-vdW-DF2": 1.0, "optB88-vdW": 0.95, "HSE06-D3(BJ)": 1.0, "ωB97M-V": 1.09, "spread": "0.14 eV (15%)"}, "top_eV": {"r²SCAN+rVV10": 0.84, "rev-vdW-DF2": 0.89, "optB88-vdW": 0.8, "HSE06-D3(BJ)": 0.86, "ωB97M-V": 0.96, "spread": "0.16 eV (19%)"}, "reaction_energy_with_the_by_product_in_the_gas_eV": {"r²SCAN+rVV10": 0.62, "rev-vdW-DF2": 0.68, "optB88-vdW": 0.77, "HSE06-D3(BJ)": 0.62, "ωB97M-V": 0.83, "spread": "0.21 eV (34%)"}, "vibrations": "calculated and estimated", "log10_prefactor_per_second_at_250_C": 12.0, "notes_on_the_results": {"doubts": ["Its saddle is that of one stage of the reaction, and wasn't joined to the reactants and the product, so a higher one may lie on the way."]}}, "log10_rate_of_the_fastest_reaction_per_site_per_second": {"r²SCAN+rVV10": [-5.9, -3.9, -2.5], "rev-vdW-DF2": [-6.5, -4.4, -2.9], "optB88-vdW": [-5.5, -3.5, -2.1], "HSE06-D3(BJ)": [-6.2, -4.1, -2.6], "ωB97M-V": [-7.4, -5.0, -3.4], "spread": [1.9, 1.5, 1.3]}, "other_reactions": [{"equation": "Ru(C₆H₆)(chd·H)* + H₂ → RuH(C₆H₆)* + chd·H₂", "doubts": ["Some of these results are doubtful; see the notes after them."], "r²SCAN+rVV10": {"top_eV": 0.84, "reaction_energy_with_the_by_product_in_the_gas_eV": 1.43, "the_same_with_the_product_settled_to_a_lower_form_which_the_rates_do_not_use_eV": -0.19}, "notes_on_the_results": {"doubts": ["Its saddle is DFT's version of a proposed path's top, and wasn't joined to the reactants and the product, so a higher one may lie on the way.", "Its rate has the by-product leave before the product takes its settled form. If the two go together, the reaction may last more readily than its rate says, by up to 1.6 decades in r²SCAN+rVV10 at 250 °C."]}}]}}, "comparison": {"about": "These are calculated steps on ideal slabs, and no forecast of whether or where a film grows, even where the methods agree. A rule that we built on such steps called 22 of 50 published cases of selective deposition rightly (44%), where always saying “no selectivity” gets 25. What follows comes from the same states as the rates above. The precursor's uptake is how often an empty site gains it for at least a second. Where the bound molecule stays that long, every collision is assumed to count, less any that a calculated saddle before that state turns back. Otherwise it's the collisions times the chance of its likeliest reaction that leaves its central atom there. It has a range where a product can fall back or carry that atom off, or where the whole molecule, if it ignored its neighbours, would fill most sites but leaves within a second, as the further step that uses that state up takes a second or no time. Where r²SCAN+rVV10 has a by-product leave within that second, its calculated exit is the further step, and gives no range.", "log10_of_the_precursor's_uptake_on_Ru(0001)_over_that_on_Al₂O₃": {"r²SCAN+rVV10": ["6.0 to 7.3", "6.1 to 9.6", "6.1 to 11.2"], "rev-vdW-DF2": ["8.8 to 9.8", "8.3 to 11.6", "8.0 to 12.8"], "optB88-vdW": [5.3, "4.9 to 7.9", "5.1 to 9.7"], "spread": [4.5, 3.7, 3.1]}, "at_250_C": "By r²SCAN+rVV10, on Ru(0001) the precursor binds by 4.0 eV and stays, and is assumed to be taken up at every collision, which is an upper limit, as any barrier on its way in is left out. On Ru(0001) its bound state already has a bond far longer than in the gas, and so is partly reacted. On Al₂O₃ the precursor is taken up by reacting (O–H* + Ru(C₆H₆)(chd) → O–Ru(C₆H₆)(chd·H)*), at about 10^-5 s⁻¹, or at about 10^-2 s⁻¹ if that product, which can fall back, is used up at once. On Al₂O₃ that reaction may have an easier way than the one that is given, so the rate may be too low. Its calculated uptake is at least tenfold faster on Ru(0001) by all 3 methods."}}